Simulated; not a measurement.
{"formula": "Sm2OSeF2", "space_group": "P6_3/m", "property": "large polarons", "method": {"name": "r²SCAN, by Fröhlich's model and Feynman's solution of it, from the band masses, the Born charges and the vibrations at Γ", "program": "our DFT code", "known_error": "In our tests on six simple semiconductors and halides, the electrons' coupling lay within 20% of the value that follows from measurements in five (listed by Devreese, arXiv:cond-mat/0004497) and was half of it in CuCl (whose measured phonon we took from memory), and holes, edges of d or f bands and compounds of Pb, Bi or Po weren't tested; none of those tests used our PAW files with 4f in the core."}, "notes": ["Spin–orbit coupling is left out. Where an edge is made of the levels of Se, other than s levels, it can change that carrier's mass severalfold, and the other values change with the mass.", "With 4f held in the core, the band edges are those of the other electrons, and the real crystal may have a 4f level between them.", "Masses are in electron masses, at the polar phonons' energy from each band edge, and α is the Fröhlich coupling. The model leaves out short-range forces, which can trap a carrier whatever its α.", "Here k is in the reciprocal vectors of the cell that is given.", "The remaining notes are on the crystal's structure and ground state.", "Sm is calculated as trivalent, with its 4f electrons held in the core, so their moment and levels are left out. Its PAW file is pslibrary's, regenerated with an added f projector that was set by agreement with VASP.", "Sm's empty 4f level may really lie below the conduction band, and narrow the gap.", "The gap in r²SCAN is usually too narrow, unless a real 4f level lies inside it."], "structure": {"cell": {"a": 13.617, "c": 3.822}, "sites": [["Sm", "6h", 0.0553, 0.2888, 0.25], ["Sm", "6h", 0.1183, 0.6035, 0.25], ["O", "6h", 0.4269, 0.0147, 0.25], ["Se", "6h", 0.4865, 0.2812, 0.25], ["F", "6h", 0.0669, 0.7522, 0.25], ["F", "6h", 0.2088, 0.1072, 0.25]], "relaxed_in": "r²SCAN", "starting_structure": "a calculated one from the Materials Project"}, "values": {"electron_frohlich_coupling": 2.25, "electron_polaron_binding_meV": 104, "electron_polaron_mass_m_e": null, "hole_frohlich_coupling": null, "hole_polaron_binding_meV": null, "hole_polaron_mass_m_e": null, "mean_longitudinal_polar_phonon_meV": 45}, "ground_state": {"method": "r²SCAN", "program": "our DFT code", "energy_above_hull_meV_per_atom": 0, "magnetic_order_without_4f_moments": "none"}, "notes_on_the_results": {"notes": ["ε∞ is 4.45 and ε₀ is 13.3, and 1/ε∞ − 1/ε₀, as a mean over directions, is 0.150. The longitudinal polar modes that screen most lie between 21 and 64 meV. One mean stands for them only roughly.", "Electrons, at Γ: the conductivity mass is 0.61, and α uses ⟨√m⟩² = 0.70. Summed over the polar modes, α is 2.25, and with a mean phonon of 45 meV the length √(ħ/2mω) is 11.0 Å. The polaron is bound by 104 meV, and its mass is 1.0. With the band's anisotropy, the coupling adds to the polaron's mass, to first order, as α = 2.62 would in a round band. By direction and band, the masses run from about 0.31 to 1.2 or more, so one mass stands for them only roughly. Another valley at a point near k = (0, 0, 0.31), 0.05 eV further from the gap, is left out. By another interpolation of the bands, summed over the whole zone with any other valleys, the conductivity mass is about 0.98 instead, so the polaron's mass counts as no value.", "Holes, at Γ: by our interpolation, one of their bands is flat, or curves the other way, in some direction, so no mass is given, and the model isn't applied.", "Each band within 0.12 eV of an edge is calculated out to 0.4 Å⁻¹ from it, and interpolated smoothly between the calculated directions. The conductivity mass is from the carriers' mean squared speed in those bands, by Boltzmann's weights. Their kT is set to two fifths of the phonons' energy, so that a parabolic band's current would be carried at that energy.", "For the coupling and the range of masses, a band is taken as a parabola in each direction, which understates α and the polaron's mass where it flattens further out. Where it doesn't reach the phonons' energy, the parabola is fitted where it comes nearest to that, and is rough. In the coupling, a split-off band counts by its Boltzmann factor at 300 K, or is left out if it's over 0.04 eV away and flat in some direction. A polaron's mass is the conductivity mass times the factor that Feynman's whole solution gives for the ellipsoid that best fits its band."]}, "run_times": {"this_property": ["Our DFT code, r²SCAN DFPT Γ-point phonons, permittivity and Born charges with their ground state (36 atoms, 24 k-points, 160-point k-mesh for the field's response in a reduced basis): 32 min on 16 vCPUs (AMD EPYC).", "Our DFT code, r²SCAN single point with band energies, 4 runs (36 atoms, 24 k-points): from 6 s to 21 s (both of those: bands at 6 k-points) on 16 vCPUs, summing to 57 s.", "Our DFT code, r²SCAN single point with band energies (36 atoms, 24 k-points, bands at 169 k-points): 62 s on 16 vCPUs (Intel Xeon).", "Together these used 9.1 vCPU-hours."]}}